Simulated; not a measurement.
{"formula": "La2Ti2SiO9", "space_group": "C2/m", "property": "point defect", "of": {"defect": "La vacancy", "site": ["La", "4i", 0.1057, 0, 0.6947]}, "method": {"name": "HSE06 supercell at one k-point, with the atoms held where r²SCAN left them after a search in PBEsol, and corrected for its size", "program": "VASP 6.6.1, with our DFT code for the band gap and the permittivities, and pydefect 0.10.1 for the correction", "known_error": "This sort of defect wasn't checked systematically, but donors' levels deeper than 0.1 eV were 0.3 eV from measured ones on average, and anion vacancies' 0.5 eV; it binds localised holes less deeply than our study in r²SCAN, by up to 2 eV in the widest gaps."}, "notes": ["VASP then ran HSE06 on six of the defect's structures and on the perfect cell, with the atoms held. Those are the states that were stable in r²SCAN or might become so, and the hybrid hasn't tested any other charge. The valence-band top is the perfect cell's highest level, moved by r²SCAN's step from its k-point to the true top, and the gap of 4.3 eV is HSE06's by our DFT code.", "At a charge of −1 or above, the vacancy's holes can bond the anions around it in many ways. So further starting structures brought those anions together, or moved one towards the empty site. The most promising new structures, if any, were also relaxed in r²SCAN, and count where it finds them clearly lower. A still lower one isn't ruled out.", "Only the nearest neighbours are listed, so longer bonds may be left out.", "In such a compound of Ti, HSE06's gap may be too wide as well as too narrow, and the levels' depths err with it.", "The remaining notes are on the crystal's structure and ground state.", "In a wide-gap oxide of Ti, V, Nb, Ta, Mo or W, the gap in r²SCAN is typically 0 to 15% below the measured edge of absorption, by our tests."], "caution": "Some of these results are doubtful; see the notes after them.", "values": {"host_band_gap_eV": 4.25, "stable_charges": [2, -1, -3], "further_charges_may_be_stable": true, "transition_levels": [{"charges": "+2/-1", "above_valence_band_eV": 1.63, "below_conduction_band_eV": 2.63}, {"charges": "-1/-3", "above_valence_band_eV": 1.76, "below_conduction_band_eV": 2.49}]}, "structure": {"cell": {"a": 17.025, "b": 5.744, "c": 7.66, "beta": 111.09}, "sites": [["La", "4i", 0.1057, 0, 0.6947], ["La", "4i", 0.2114, 0, 0.3042], ["Ti", "4g", 0, 0.2412, 0], ["Ti", "4i", 0.4187, 0, 0.5523], ["Si", "4i", 0.3382, 0, 0.0208], ["O", "4h", 0, 0.2783, 0.5], ["O", "4i", 0.0242, 0, 0.1779], ["O", "4i", 0.2451, 0, 0.8695], ["O", "4i", 0.3463, 0, 0.2368], ["O", "4i", 0.4726, 0, 0.814], ["O", "8j", 0.1169, 0.2576, 0.0126], ["O", "8j", 0.1605, 0.2604, 0.4819]], "relaxed_in": "r²SCAN", "starting_structure": "a measured one from the Crystallography Open Database"}, "ground_state": {"method": "r²SCAN", "program": "our DFT code", "energy_above_hull_meV_per_atom": 0, "magnetic_order": "none"}, "notes_on_the_results": {"notes": ["Charges from +3 to −3 were calculated, in a supercell of 84 atoms whose images lie 9.6 Å apart. There, at one mean-value k-point, away from Γ, VASP relaxed 51 defect structures with PBEsol, and then, with r²SCAN, the best at each charge that the defect held. A relaxation stops, often at its first step in the second functional, once it is predicted to gain under 4 meV more in the first or 8 meV in the second, and that gain is counted. One that runs out of steps may have up to 50 meV left. The size correction (after Kumagai and Oba) uses a static permittivity of 26 to 40 by axis. Of two sites it is on the one that is lowest at a charge of −3, by 0.27 eV in PBEsol. Its other charges were started only there, and on another site its levels may differ.", "As the Fermi level rises through the gap, the defect's charge goes from +2 to −1, then −3. (+2/−1) lies 1.63 eV above the valence-band top and 2.63 eV below the conduction-band bottom. It takes more than one electron at once (negative U), and there the charge +1 lies 0.11 eV higher and 0 lies 0.07 eV higher. (−1/−3) lies 1.76 eV above the valence-band top and 2.49 eV below the conduction-band bottom. It takes more than one electron at once (negative U), and there the charge −2 lies 0.48 eV higher.", "Counting from the valence-band top, the study from r²SCAN's energies, in the same gap, has (+2/−1) at 1.51 eV; (−1/−2) at 1.55 eV; (−2/−3) at 1.67 eV. That study's energy at a charge of −2 isn't plain r²SCAN's, whose self-interaction tends to spread a carrier. The trapped hole's energy is taken from its orbital, as calculated in the same structure without that carrier.", "At a charge of −3, its 6 nearest O (at first 2.27 to 2.72 Å away) move by 0.1 to 0.4 Å outwards. At a charge of −1, its 6 nearest O (at first 2.27 to 2.72 Å away) move by 0.1 to 0.9 Å outwards, and two O have formed a bond of 1.48 Å. At a charge of +2, with one unpaired electron and 97% of the atoms' spin on three O, one O atom nearby moves 2.4 Å, into the empty site, and then has 2 O at 1.36 Å.", "At a charge of +1, HSE06 leaves a force of 2.1 eV/Å, net of any in the perfect cell, on an atom of a localised state that misses being stable by 0.11 eV, so that state might gain up to some tenths of an eV by relaxing. With self-interaction taken out, the study in r²SCAN traps a hole 1.67 eV from the valence-band top, at a charge of −2. Methods can differ by half an eV or more on such a carrier, even on one structure."]}, "run_times": {"this_property": ["Our DFT code, r²SCAN single point (28 atoms, 36 k-points): 7 s on 16 vCPUs (AMD EPYC).", "Our DFT code, HSE06 single point with band energies (28 atoms, 16 k-points, bands at 2 k-points): 2.2 min on 16 vCPUs (AMD EPYC).", "Our DFT code, r²SCAN single point with band energies (28 atoms, 60 k-points, bands at 4 k-points): 20 s on 4 vCPUs (AMD EPYC 9R45).", "Our DFT code, r²SCAN DFPT Γ-point phonons, permittivity and Born charges with their ground state (28 atoms, 36 k-points, further k-points of its own for the field's response): 93 s on 16 vCPUs (AMD EPYC).", "pydefect, finite-size charge corrections, 67 runs: 2 to 6 s each on 4 vCPUs, summing to 2.6 min.", "Its runs, timed or not, include those on the perfect crystal, and the semilocal search for the defect's structures."]}}